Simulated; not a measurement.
{"formula": "Nb6RuPd", "space_group": "Pm-3", "property": "relaxed structure and formation energy", "method": {"name": "r²SCAN", "program": "dft", "known_error": "On alloys and other crystals with few anions or none in our tests, it missed measured formation enthalpies by 0.05 eV per atom and volumes by 1.5% on average. Its competing phases and elements may have used any of our builds. Put on one zero, their energies agreed within 0.13 meV per atom in nine of ten, but about one magnetic run in fifty ended in another state."}, "notes": ["A learned potential took the relaxation's first steps, and DFT finished it. No distortion of lower symmetry was looked for, except any that an order of spins or orbitals brings, so the crystal may be unstable against one.", "The hull is built from a list of measured and predicted phases of these elements, in the same method. Most of those were relaxed by a learned potential and then loosely by DFT, which in a few left the potential's cell as it was.", "In our tests the cohesive energies of 22 transition metals missed by 0.4 eV per atom on average, and a compound carries its elements' errors in proportion.", "The states at the Fermi level are averaged over about 0.1 eV.", "The formation energy is relative to bcc Nb, hcp Ru and fcc Pd (ferromagnetic in r²SCAN, unlike the real metal; the moments lower that metal by about 10 meV per Pd atom).", "Our list of phases has no other structure of this formula, so none was compared."], "structure": {"cell": {"a": 5.159}, "sites": [["Nb", "6f", 0.2471, 0, 0.5], ["Ru", "1a", 0, 0, 0], ["Pd", "1b", 0.5, 0.5, 0.5]], "relaxed_in": "r²SCAN", "before_relaxation": {"source": "a calculated one, made by putting other elements into a structure from the Materials Project or the Crystallography Open Database and relaxing it with the learned potential PET-OMat", "space_group": "Pm-3", "cell": {"a": 5.186}, "sites": [["Nb", "6f", 0.2462, 0, 0.5], ["Ru", "1a", 0, 0, 0], ["Pd", "1b", 0.5, 0.5, 0.5]]}}, "values": {"formation_energy_eV_per_atom": -0.205, "energy_above_hull_meV_per_atom": 15, "cohesive_energy_eV_per_atom": 6.33, "band_gap_eV": 0.0, "states_at_fermi_level_per_eV_per_atom": 0.7, "unenhanced_sommerfeld_coefficient_mJ_per_K2_per_mol_of_atoms": 1.66, "density_g_per_cm3": 9.25, "volume_Å3_per_atom": 17.16, "magnetic_order": "none", "dimensions_of_bonding": 3, "is_polar": false, "nearest_neighbours_Å": {"Nb–Nb": 2.55, "Nb–Ru": 2.88, "Nb–Pd": 2.89}, "neighbours": {"Nb": "10 Nb (1 at 2.55, 1 at 2.61 and 8 at 3.16 Å), 2 Ru at 2.88 Å and 2 Pd at 2.89 Å", "Ru": "12 Nb at 2.88 Å [icosahedron]", "Pd": "12 Nb at 2.89 Å [icosahedron]"}, "lowest_mixture_of_other_formulas": [{"formula": "Nb2Pd", "space_group": "Fmmm", "share_of_atoms": 0.375, "formation_energy_eV_per_atom": -0.244, "structure_is_from": "the Materials Project"}, {"formula": "Nb3Ru", "space_group": "P4/mmm", "share_of_atoms": 0.375, "formation_energy_eV_per_atom": -0.247, "structure_is_from": "OQMD"}, {"formula": "Nb7Ru", "space_group": "I4/mmm", "share_of_atoms": 0.25, "formation_energy_eV_per_atom": -0.143, "structure_is_from": "Alexandria"}], "energy_above_that_mixture_meV_per_atom": 15}, "notes_on_the_results": {"notes": ["No lower state came from starting with parallel spins."]}, "run_times": {"relaxation_and_ground_state": ["r²SCAN single point, 5 runs (8 atoms): from 6 s (250 k-points, light settings) to 12 s (686 k-points) on 4 vCPUs (AMD EPYC), summing to 51 s.", "r²SCAN relaxation (8 atoms, 250 k-points, 4 steps): 12 s on 4 vCPUs (AMD EPYC).", "r²SCAN single point with band energies (8 atoms, 432 k-points, bands at 100 k-points): 16 s on 4 vCPUs (AMD EPYC).", "Together these used 5.3 vCPU-minutes."]}}